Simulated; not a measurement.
{"formula": "C11H15NO2", "space_group": "P2_1", "property": "electric field gradients and quadrupole couplings", "method": {"name": "r²SCAN+rVV10", "program": "dft", "known_error": "In our tests on 74 crystals, 83 quadrupole couplings of various elements lay typically 10% from the measured ones, and within 25% four times in five, though small ones can be far off."}, "notes": ["The gradients are for atoms at rest. Vzz is the tensor's principal value of largest size. A coupling is the size of eQVzz/h, for the isotope's tabulated quadrupole moment Q (Stone, IAEA, INDC(NDS)-0833, 2021). A site's number counts its element's sites in the structure's order.", "Our tests had no ²H, and no ¹⁴N in a molecule. Where water or a CH₃, NH₃ or NH₄ group turns, a measured coupling is an average, and can be far smaller.", "The remaining notes are on the crystal's structure and ground state.", "In a crystal of molecules, the gap in r²SCAN+rVV10 was typically 35 to 45% narrower than by G₀W₀ in our tests."], "caution": "Some of these results are doubtful; see the notes after them.", "structure": {"cell": {"a": 5.741, "b": 6.615, "c": 12.637, "beta": 98.27}, "sites": [["C", "2a", 0.038, 0, 0.3858], ["C", "2a", 0.0404, 0.2242, 0.1147], ["C", "2a", 0.0354, 0.608, 0.7089], ["C", "2a", 0.0976, 0.4971, 0.5322], ["C", "2a", 0.2228, 0.7517, 0.9131], ["C", "2a", 0.2471, 0.7199, 0.7186], ["C", "2a", 0.2674, 0.0691, 0.8019], ["C", "2a", 0.3113, 0.6002, 0.5428], ["C", "2a", 0.3251, 0.8429, 0.8181], ["C", "2a", 0.3826, 0.7099, 0.6355], ["C", "2a", 0.4079, 0.169, 0.7235], ["H", "2a", 0.0372, 0.4111, 0.4604], ["H", "2a", 0.1116, 0.1574, 0.0473], ["H", "2a", 0.0784, 0.0873, 0.7729], ["H", "2a", 0.119, 0.3757, 0.1281], ["H", "2a", 0.2018, 0.9156, 0.3933], ["H", "2a", 0.2565, 0.0389, 0.2235], ["H", "2a", 0.2553, 0.8517, 0.9825], ["H", "2a", 0.3, 0.31, 0.8997], ["H", "2a", 0.3803, 0.3321, 0.7236], ["H", "2a", 0.3506, 0.1158, 0.6423], ["H", "2a", 0.4212, 0.5959, 0.4801], ["H", "2a", 0.404, 0.6374, 0.2544], ["H", "2a", 0.4607, 0.587, 0.9993], ["H", "2a", 0.4508, 0.2903, 0.3558], ["H", "2a", 0.5171, 0.8337, 0.8375], ["O", "2a", 0.3187, 0.1625, 0.9048], ["O", "2a", 0.3314, 0.561, 0.9408], ["N", "2a", 0.0914, 0.0938, 0.2069]], "relaxed_in": "r²SCAN+rVV10", "starting_structure": "a measured one from the Crystallography Open Database"}, "values": {"sites": {"C1": {"Vzz_1e21_V_per_m2": 1.79, "asymmetry": 0.47}, "C2": {"Vzz_1e21_V_per_m2": 2.64, "asymmetry": 0.24}, "C3": {"Vzz_1e21_V_per_m2": -2.72, "asymmetry": 0.71}, "C4": {"Vzz_1e21_V_per_m2": 3.15, "asymmetry": 0.08}, "C5": {"Vzz_1e21_V_per_m2": 3.71, "asymmetry": 0.17}, "C6": {"Vzz_1e21_V_per_m2": 1.37, "asymmetry": 0.71}, "C7": {"Vzz_1e21_V_per_m2": 3.71, "asymmetry": 0.14}, "C8": {"Vzz_1e21_V_per_m2": 2.09, "asymmetry": 0.22}, "C9": {"Vzz_1e21_V_per_m2": -0.32, "asymmetry": 0.54}, "C10": {"Vzz_1e21_V_per_m2": 2.79, "asymmetry": 0.28}, "C11": {"Vzz_1e21_V_per_m2": 0.69, "asymmetry": 0.42}, "H1": {"Vzz_1e21_V_per_m2": 2.86, "asymmetry": 0.06, "isotope": "2H", "quadrupole_coupling_size_MHz": 0.198, "highest_NQR_line_MHz": 0.151}, "H2": {"Vzz_1e21_V_per_m2": 2.65, "asymmetry": 0.06, "isotope": "2H", "quadrupole_coupling_size_MHz": 0.183, "highest_NQR_line_MHz": 0.14}, "H3": {"Vzz_1e21_V_per_m2": 2.59, "asymmetry": 0.05, "isotope": "2H", "quadrupole_coupling_size_MHz": 0.179, "highest_NQR_line_MHz": 0.136}, "H4": {"Vzz_1e21_V_per_m2": 2.59, "asymmetry": 0.04, "isotope": "2H", "quadrupole_coupling_size_MHz": 0.179, "highest_NQR_line_MHz": 0.136}, "H5": {"Vzz_1e21_V_per_m2": 2.87, "asymmetry": 0.09, "isotope": "2H", "quadrupole_coupling_size_MHz": 0.198, "highest_NQR_line_MHz": 0.153}, "H6": {"Vzz_1e21_V_per_m2": 3.73, "asymmetry": 0.2, "isotope": "2H", "quadrupole_coupling_size_MHz": 0.258, "highest_NQR_line_MHz": 0.206}, "H7": {"Vzz_1e21_V_per_m2": 2.67, "asymmetry": 0.05, "isotope": "2H", "quadrupole_coupling_size_MHz": 0.185, "highest_NQR_line_MHz": 0.141}, "H8": {"Vzz_1e21_V_per_m2": 3.28, "asymmetry": 0.16, "isotope": "2H", "quadrupole_coupling_size_MHz": 0.226, "highest_NQR_line_MHz": 0.179}, "H9": {"Vzz_1e21_V_per_m2": 2.76, "asymmetry": 0.03, "isotope": "2H", "quadrupole_coupling_size_MHz": 0.191, "highest_NQR_line_MHz": 0.145}, "H10": {"Vzz_1e21_V_per_m2": 2.82, "asymmetry": 0.03, "isotope": "2H", "quadrupole_coupling_size_MHz": 0.195, "highest_NQR_line_MHz": 0.148}, "H11": {"Vzz_1e21_V_per_m2": 2.95, "asymmetry": 0.08, "isotope": "2H", "quadrupole_coupling_size_MHz": 0.204, "highest_NQR_line_MHz": 0.157}, "H12": {"Vzz_1e21_V_per_m2": 2.77, "asymmetry": 0.03, "isotope": "2H", "quadrupole_coupling_size_MHz": 0.192, "highest_NQR_line_MHz": 0.145}, "H13": {"Vzz_1e21_V_per_m2": 3.13, "asymmetry": 0.2, "isotope": "2H", "quadrupole_coupling_size_MHz": 0.216, "highest_NQR_line_MHz": 0.173}, "H14": {"Vzz_1e21_V_per_m2": 2.86, "asymmetry": 0.06, "isotope": "2H", "quadrupole_coupling_size_MHz": 0.198, "highest_NQR_line_MHz": 0.151}, "H15": {"Vzz_1e21_V_per_m2": 2.69, "asymmetry": 0.01, "isotope": "2H", "quadrupole_coupling_size_MHz": 0.186, "highest_NQR_line_MHz": 0.14}, "O1": {"Vzz_1e21_V_per_m2": -15.8, "asymmetry": 0.94, "isotope": "17O", "quadrupole_coupling_size_MHz": 9.79, "highest_NQR_line_MHz": 2.62}, "O2": {"Vzz_1e21_V_per_m2": -16.2, "asymmetry": 0.9, "isotope": "17O", "quadrupole_coupling_size_MHz": 10.0, "highest_NQR_line_MHz": 2.69}, "N": {"Vzz_1e21_V_per_m2": -10.5, "asymmetry": 0.08, "Vzz_axis": "at 82° to the line to its nearest atom, an H", "isotope": "14N", "quadrupole_coupling_size_MHz": 5.2, "highest_NQR_line_MHz": 4.0}}}, "ground_state": {"method": "r²SCAN+rVV10", "program": "dft", "energy_above_hull_meV_per_atom": 141, "magnetic_order": "none"}, "notes_on_the_results": {"notes": ["Among the atoms of N, Vzz lies along 2 different directions.", "By Löwdin's projections, N's p orbital along the axis of Vzz holds 1.71 electrons, and the two across it 1.21 each on average. These counts move charge from anions to cations, so they compare only between sites with like neighbours, and to about 0.03 electron. In our tests such counts followed large changes of a gradient, but not always those of about 10%.", "Where the asymmetry is near 1, Vzz's sign and axis say little."]}, "run_times": {"this_property": ["r²SCAN+rVV10 single point with electric field gradients (58 atoms, 96 k-points): 28 s on 16 vCPUs (AMD EPYC).", "r²SCAN+rVV10 single point (58 atoms, 96 k-points): 39 s on 16 vCPUs (AMD EPYC).", "Together these used 18 vCPU-minutes."]}}